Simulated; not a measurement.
{"formula": "MgCd7O8", "space_group": "P3m1", "property": "large polarons", "method": {"name": "r²SCAN, by Fröhlich's model and Feynman's solution of it, from the band masses, the Born charges and the vibrations at Γ", "program": "dft", "known_error": "In our tests on six simple semiconductors and halides, the electrons' coupling lay within 20% of the value that follows from measurements in five (listed by Devreese, arXiv:cond-mat/0004497) and was half of it in CuCl (whose measured phonon we took from memory), and holes, edges of d or f bands and compounds of Pb, Bi or Po weren't tested."}, "notes": ["Masses are in electron masses, at the polar phonons' energy from each band edge, and α is the Fröhlich coupling. The model leaves out short-range forces, which can trap a carrier whatever its α.", "The remaining notes are on the crystal's structure and ground state.", "The gap of an oxide of Zn, Cd, In or tetravalent Sn in r²SCAN is often half the real one."], "caution": "Some of these results are doubtful; see the notes after them.", "values": {"electron_frohlich_coupling": 0.464, "electron_polaron_binding_meV": 27, "electron_polaron_mass_m_e": 0.15, "hole_frohlich_coupling": 1.53, "hole_polaron_binding_meV": 88, "hole_polaron_mass_m_e": 2.8, "mean_longitudinal_polar_phonon_meV": 57}, "structure": {"cell": {"a": 7.184, "c": 5.597}, "sites": [["Mg", "1a", 0, 0, 0], ["Cd", "1b", "1/3", "2/3", 0.4919], ["Cd", "3d", 0.5026, 0.4974, 0.9916], ["Cd", "3d", 0.8376, 0.1624, 0.498], ["O", "1a", 0, 0, 0.3512], ["O", "1b", "1/3", "2/3", 0.8873], ["O", "3d", 0.5019, 0.4981, 0.3877], ["O", "3d", 0.8464, 0.1536, 0.8947]], "relaxed_in": "r²SCAN", "starting_structure": "a calculated one, made by putting other elements into a structure from the Materials Project or the Crystallography Open Database and relaxing it with the learned potential PET-OMat"}, "ground_state": {"method": "r²SCAN", "program": "dft", "energy_above_hull_meV_per_atom": 89, "magnetic_order": "none"}, "notes_on_the_results": {"notes": ["ε∞ is 5.64 and ε₀ is 10.5, and 1/ε∞ − 1/ε₀, as a mean over directions, is 0.0820. The longitudinal polar modes that screen most lie between 51 and 65 meV.", "Electrons: the conductivity mass is 0.14, and α uses ⟨√m⟩² = 0.13. Summed over the polar modes, α is 0.46, and with a mean phonon of 57 meV the length √(ħ/2mω) is 22.5 Å. The polaron is bound by 26.5 meV, and its mass is 0.15.", "Holes: the conductivity mass is 2.0, and α uses ⟨√m⟩² = 1.4, over 2 bands. Summed over the polar modes, α is 1.53, and with a mean phonon of 57 meV the length √(ħ/2mω) is 6.9 Å. The polaron is bound by 88.3 meV, and its mass is 2.8. With the band's anisotropy, the coupling adds to the polaron's mass, to first order, as α = 1.81 would in a round band. The bands' mixing, which is left out, would make the polaron heavier. By direction and band, the masses run from about 0.14 to 4.0 or more, so one mass stands for them only roughly.", "Each band within 0.12 eV of an edge is calculated out to 0.4 Å⁻¹ from it, and interpolated smoothly between the calculated directions. The conductivity mass is from the carriers' mean squared speed in those bands, by Boltzmann's weights. Their kT is set to two fifths of the phonons' energy, so that a parabolic band's current would be carried at that energy.", "For the coupling and the range of masses, a band is taken as a parabola in each direction, which understates α and the polaron's mass where it flattens further out. Where it doesn't reach the phonons' energy, the parabola is fitted where it comes nearest to that, and is rough. In the coupling, a split-off band counts by its Boltzmann factor at 300 K, or is left out if it's over 0.04 eV away and flat in some direction. A polaron's mass is the conductivity mass times the factor that Feynman's whole solution gives for the ellipsoid that best fits its band.", "With so narrow a calculated gap, ε∞ and a light band's mass can be far off, and the polarons' values with them."]}, "run_times": {"this_property": ["r²SCAN DFPT Γ-point phonons, permittivity and Born charges with their ground state (16 atoms, 189 k-points, further k-points of its own for the field's response): 3.7 min on 16 vCPUs (Intel Xeon).", "r²SCAN single point with band energies (16 atoms, 150 k-points, bands at 56 k-points): 12 s on 16 vCPUs (Intel Xeon).", "Together these used 62 vCPU-minutes."]}}